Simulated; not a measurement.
{"formula": "Ag6BrF7", "space_group": "R3", "property": "relaxed structure and formation energy", "method": {"name": "r²SCAN", "program": "dft", "known_error": "On oxides and halides in our tests, it missed measured formation enthalpies by 0.07 eV per atom and volumes by 1% on average. Its competing phases and elements may have used any of our builds. Put on one zero, their energies agreed within 0.13 meV per atom in nine of ten, but about one magnetic run in fifty ended in another state."}, "notes": ["DFT took every step of the relaxation. No distortion of lower symmetry was looked for, except any that an order of spins or orbitals brings, so the crystal may be unstable against one.", "The hull is built from a list of measured and predicted phases of these elements, in the same method. Most of those were relaxed by a learned potential and then loosely by DFT, which in a few left the potential's cell as it was.", "In our tests the cohesive energies of 22 transition metals missed by 0.4 eV per atom on average, and a compound carries its elements' errors in proportion.", "A label such as Ag1 counts that element's sites, in the structure's order.", "The formation energy is relative to fcc Ag, solid Br₂ and F₂ molecules.", "Our list of phases has no other structure of this formula, so none was compared.", "r²SCAN puts Cu's and Ag's filled d levels too high, so such a compound's gap is typically 1 to 2 eV too narrow, and can close."], "caution": "Some of these results are doubtful; see the notes after them.", "values": {"formation_energy_eV_per_atom": -1.096, "energy_above_hull_meV_per_atom": 43, "cohesive_energy_eV_per_atom": 2.86, "band_gap_eV": 0.14, "gap_is_direct": false, "least_direct_gap_eV": 0.16, "density_g_per_cm3": 6.42, "volume_Å3_per_atom": 15.89, "magnetic_order": "none", "dimensions_of_bonding": 3, "is_polar": true, "nearest_neighbours_Å": {"Ag–F": 2.18, "Ag–Br": 2.65}, "neighbours": {"Ag1": "6 F (4 at 2.18 to 2.44 and 2 at 2.76 to 2.92 Å) and 1 Br at 2.66 Å", "Ag2": "6 F (4 at 2.21 to 2.51 and 2 at 2.82 to 2.88 Å) and 1 Br at 2.65 Å", "Br": "6 Ag (3 at 2.65 and 3 at 2.66 Å)", "F1": "6 Ag (3 at 2.30 and 3 at 2.82 Å)", "F2": "5 Ag (3 at 2.18 to 2.44 and 2 at 2.88 to 2.92 Å)", "F3": "5 Ag at 2.21 to 2.76 Å"}, "shortest_distances_of_other_pairs_Å": {"Ag–Ag": 3.2}, "lowest_mixture_of_other_formulas": [{"formula": "Ag3F4", "space_group": "I-42d", "share_of_atoms": 0.5, "formation_energy_eV_per_atom": -1.241, "structure_is_by_analogy": true}, {"formula": "Ag4BrF4", "space_group": "I4/m", "share_of_atoms": 0.321, "formation_energy_eV_per_atom": -1.065, "structure_is_from": "our own calculations"}, {"formula": "Ag2BrF2", "space_group": "Immm", "share_of_atoms": 0.179, "formation_energy_eV_per_atom": -0.983, "structure_is_by_analogy": true}], "energy_above_that_mixture_meV_per_atom": 43, "lower_form_from_a_second_start": {"space_group": "P1", "cell": {"a": 6.278, "b": 6.29, "c": 6.431, "alpha": 76.15, "beta": 73.18, "gamma": 72}, "sites": [["Ag", "1a", 0, 0, 0], ["Ag", "1a", 0.1201, 0.5063, 0.7503], ["Ag", "1a", 0.3338, 0.3804, 0.2268], ["Ag", "1a", 0.4972, 0.8268, 0.0229], ["Ag", "1a", 0.6721, 0.7342, 0.5081], ["Ag", "1a", 0.8115, 0.1623, 0.4815], ["Br", "1a", 0.3801, 0.1145, 0.6771], ["F", "1a", 0.0609, 0.6796, 0.2959], ["F", "1a", 0.1035, 0.2186, 0.1789], ["F", "1a", 0.3672, 0.6098, 0.8342], ["F", "1a", 0.5672, 0.5312, 0.2992], ["F", "1a", 0.6082, 0.0714, 0.1818], ["F", "1a", 0.8639, 0.3827, 0.7032], ["F", "1a", 0.8866, 0.8371, 0.7748]]}}, "structure": {"cell": {"a": 7.049, "c": 15.51}, "sites": [["Ag", "9b", 0.0052, 0.3138, 0], ["Ag", "9b", -0.001, 0.6459, 0.1808], ["Br", "3a", 0, 0, 0.6004], ["F", "3a", 0, 0, 0.9546], ["F", "9b", 0.0153, 0.7559, 0.3605], ["F", "9b", 0.0498, 0.36, 0.8234]], "relaxed_in": "r²SCAN", "before_relaxation": {"source": "a calculated one from the Alexandria database", "space_group": "R3", "cell": {"a": 7.008, "c": 17.052}, "sites": [["Ag", "9b", 0.001, 0.3117, 0], ["Ag", "9b", 0.0091, 0.6497, 0.1728], ["Br", "3a", 0, 0, 0.5936], ["F", "3a", 0, 0, 0.9578], ["F", "9b", 0.0182, 0.7496, 0.3606], ["F", "9b", 0.0488, 0.3546, 0.817]]}}, "notes_on_the_results": {"notes": ["With a gap as narrow as this crystal's, r²SCAN can put the wrong valley lowest, as it does in Ge.", "Through its 1 Br and 6 F, each Ag shares faces with 3 Ag, edges with 7 Ag, and corners with 6 Ag.", "Started from a learned potential's guess instead, DFT relaxes the crystal into another form, with space group P1 and 16.29 Å³ per atom, which is 10 meV per atom lower, and which the energy above the hull doesn't count. That form is antiferromagnetic, with moments of up to 0.44 μB within atomic spheres.", "Neighbours in that form: Ag1 has 6 F (4 at 2.32 to 2.44 and 2 at 2.76 to 2.97 Å), 1 Br at 2.83 Å and 1 Ag at 3.01 Å. Ag2 has 5 F (3 at 2.10 to 2.15 and 2 at 2.91 to 2.95 Å) and 1 Br at 2.57 Å [AgF₃Br square, angles 84 to 96°; 1 more F at 3.42 Å]. Ag3 has 5 F (4 at 2.13 to 2.18 and 1 at 2.58 Å) and 1 Br at 3.02 Å [AgF₅Br octahedron, uneven bonds, angles 72 to 104°]. Ag4 has 4 F at 2.27 to 2.51 Å, 1 Br at 2.64 Å and 1 Ag at 3.01 Å. Ag5 has 6 F at 2.39 to 2.75 Å, 1 Br at 2.76 Å and 1 Ag at 3.03 Å. Ag6 has 5 F at 2.30 to 2.84 Å, 1 Br at 2.71 Å and 1 Ag at 3.03 Å [1 more F at 3.29 Å]. Br has 6 Ag at 2.57 to 3.02 Å. F1 has 3 Ag (1 at 2.15, 1 at 2.39 and 1 at 2.44 Å). F2 and F6 have 4 Ag (3 at 2.11 to 2.41 and 1 at 2.76 to 2.91 Å). F3 has 4 Ag (1 at 2.10 and 3 at 2.46 to 2.58 Å). F4 has 4 Ag at 2.18 to 2.58 Å. F5 has 5 Ag at 2.18 to 2.84 Å. F7 has 5 Ag at 2.15 to 2.75 Å.", "The other values and the later notes are of the crystal, and not of that form.", "No lower state came from starting with parallel or opposed spins.", "The band gap is indirect, from a point near k = (0.04, 0.29, 1.05) to a point near k = (0.08, 0.17, 0.67). At their nearest, the two edges' k-points lie 0.19 Å⁻¹ apart. The least direct gap lies at a point near k = (0.04, 0.25, 0.96). Here k is in the reciprocal axes of the conventional cell."]}, "run_times": {"relaxation_and_ground_state": ["The learned potential PET-MAD, first guess at the structure, which DFT may not use (14 atoms): 14 s on 4 vCPUs (Intel Xeon).", "r²SCAN single point, 16 runs (14 atoms): from 10 s (80 k-points, spin-polarised, light settings) to 47 s (162 k-points) on 4 vCPUs, summing to 6.8 min.", "r²SCAN single point, 28 runs (spin-polarised): from 6 s (14 atoms, 128 k-points, light settings) to 3.3 min (28 atoms, 224 k-points) on 16 vCPUs, summing to 17 min.", "r²SCAN relaxation, 5 runs: from 6 s (14 atoms, 80 k-points, 5 steps) to 5.2 min (28 atoms, 96 k-points, spin-polarised, 6 steps) on 16 vCPUs, summing to 9.5 min.", "r²SCAN relaxation, 2 runs (14 atoms, 50 k-points): 21 s (7 steps) and 24 s (2 steps) on 4 vCPUs (Intel Xeon).", "r²SCAN single point with band energies (14 atoms, 98 k-points, bands at 92 k-points): 14 s on 16 vCPUs (Intel Xeon).", "r²SCAN single point with band energies, 2 runs (14 atoms, 98 k-points): 29 s (bands at 30 k-points) and 42 s (bands at 45 k-points) on 4 vCPUs (Intel Xeon).", "Together these used 7.8 vCPU-hours."]}}